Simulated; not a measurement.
{"formula": "Y2InSe", "space_group": "Cmcm", "property": "optical response and colour of a metal", "method": {"name": "r²SCAN+rVV10", "program": "dft", "known_error": "In our tests on 21 metals, its reflectance near 633 nm missed the measured one by 4 percentage points in the median, but by 19 to 28 in copper, TiN and AuAl₂, and in an earlier test by 38 in VN."}, "notes": ["The spectrum is that of independent particles, without local fields or spin–orbit coupling. The free electrons' damping isn't calculated, but taken as 0.1 eV. The transitions between bands are smeared by 0.1 eV, and their lifetimes, which would smooth peaks and dips, are left out.", "A reflectance is a flat surface's at normal incidence, and the colour is that of its mirror reflection in daylight. They and ε are means over polarisations. The film is free-standing and has that mean ε, and the sunlight is AM1.5G. The sphere is far smaller than the wavelength, and a value for a range is a mean over photon energy.", "The lowest plasmon is taken as the first energy at which ε₁ rises through zero with an ε₂ under 2, or under 5 if that zero is sharp. The strongest peak of energy loss can lie far higher. Over 8 eV ε₁ often grazes zero, so the plasmon can be many eV wide, and another zero could have counted. Its energy hasn't been tested against measurement."], "values": {"unscreened_plasma_energy_of_free_electrons_eV": 3.1, "least_unscreened_plasma_energy_over_polarisations_eV": 2.58, "polarisation_of_plasmon_and_onset": "along c", "lowest_plasmon_eV": 14.3, "interband_onset_eV": null, "reflectance_percent": {"450 nm": 31, "550 nm": 39, "633 nm": 43, "650 nm": 43}, "permittivity_at_633_nm": {"ε1": 0.08, "ε2": 9.9}, "interband_ε2": {"0.5 eV": 37, "0.75 eV": 34, "1 eV": 26, "1.25 eV": 19, "1.5 eV": 11, "2 eV": 9.6, "3 eV": 5.5, "5 eV": 9.1}, "colour_CIELAB": {"L*": 70, "a*": -3, "b*": 9, "C*": 10}, "sunlight_absorbed_by_an_opaque_piece_percent": 51, "daylight_through_a_10_nm_film_percent": 43, "width_of_hyperbolic_range_eV": 0.0, "absorption_of_a_small_sphere_in_water_um2_per_um3": {"400 to 700 nm": 25, "700 to 1350 nm": 9.9}, "mean_interband_ε2_from_800_to_2500_nm": 25}, "structure": {"cell": {"a": 4.31, "b": 22.81, "c": 4.187}, "sites": [["Y", "4c", 0, 0.0692, 0.25], ["Y", "4c", 0, 0.3177, 0.25], ["In", "4c", 0, 0.4559, 0.25], ["Se", "4c", 0, 0.193, 0.25]], "relaxed_in": "r²SCAN+rVV10", "starting_structure": "a calculated one from the Alexandria database"}, "ground_state": {"method": "r²SCAN+rVV10", "program": "dft", "energy_above_hull_meV_per_atom": 0, "magnetic_order": "none"}, "notes_on_the_results": {"notes": ["The free electrons' plasma energy is 3.10 eV (2.6 along a, 2.7 along b and 3.8 along c). The plasmon is given for light polarised along c, where the crystal conducts best. That polarisation's ε₁ first rises through zero at 2.62 eV, but with an ε₂ of 5.2 that is too damped to count as a plasmon. The lowest zero that is sharp, or has little loss, is the plasmon at 14.30 eV.", "Up to 8 eV, the mean ε₂ of the transitions between bands has a local peak of 9.1 at 5.0 eV. For light polarised along c, the ε₂ of the transitions between bands is already over 1 at 0.3 eV, the lowest energy that is looked at, so no onset is given. A clear window, in which it stays under 1 just above the plasmon, is looked for only where the plasmon lies under 5 eV.", "At 633 nm, by axis, ε is 3.1 + 9.6i along a, −1.5 + 11i along b and −1.4 + 9.3i along c. Depending on the polarisation, it reflects 37% along a, 46% along b and 44% along c, a contrast of 10 points by the unrounded values.", "Between 0.5 and 5 eV, a small sphere of it in water absorbs with its most prominent peak at 2.67 eV, where its cross-section for each volume is 35 μm² per μm³ and ε is 0.44 + 4.9i for the polarisation that absorbs most. The sphere's plasmon needs ε₁ near −3.5 and a small ε₂.", "From 1.54 eV to 2.50 eV, ε₁ is negative for one polarisation and positive for another, and that is the widest of several such stretches. But to count as hyperbolic it has to be larger in size than ε₂ in both, and no such range is 0.05 eV wide. Within that stretch it comes nearest at 1.73 eV, where ε is 2.3 + 8.7i along a, −3.2 + 13i along b and −0.56 + 10i along c."]}, "run_times": {"this_property": ["r²SCAN+rVV10 single point with independent-particle optics (8 atoms, 280 k-points, 78 empty bands, k·p interpolation between the k-points): 56 min on 4 vCPUs (AMD EPYC)."]}}